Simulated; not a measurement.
{"formula": "Cs2CoI4", "space_group": "Pnma", "property": "dielectric response", "method": {"name": "r²SCAN+U+rVV10 (U = 2.3 eV on Co) finite displacements for the vibrations and the Born charges, by forces and Berry phases, and HSE06 perturbation theory for the electronic permittivity, at 0 K, in its magnetic order and averaged over that order's domains", "program": "dft", "known_error": "In our tests of this method on magnetic insulators in which HSE06 gave a value, most of them with a U, the electronic permittivity was typically 5% from the measured one (12 crystals, whose mean errors reached 10%), and the static one typically 7% (15, many measured at room temperature, whose mean errors reached 21%)."}, "notes": ["Perturbation theory here doesn't take r²SCAN with spin, so the electronic permittivity is HSE06's, on the same structure.", "The indices and the reflectance, at normal incidence, hold well below the gap and above the vibrations, and the polarisability is by Clausius and Mossotti's relation. A single permittivity is a mean over directions, and the single index and the reflectance follow from the mean electronic permittivity. The principal indices are listed lowest first, and the birefringence is their spread.", "Tensors have x along a and y in the plane of a and b, and a Born tensor is that of the atom at its site's listed position, with a row for each direction of the field. An element's sites are numbered in the structure's order.", "The listed frequencies are harmonic, at Γ and transverse, with each degenerate set given once. Stability away from Γ wasn't calculated.", "The values leave out spin–orbit coupling.", "The remaining notes are on the crystal's structure and ground state.", "In our tests on five chlorides and bromides, the gap in r²SCAN with a U was up to 1.5 eV too narrow.", "With spin–orbit coupling a gap in r²SCAN+U+rVV10 is usually too narrow, so it needn't be nearer the real one than the gap without.", "r²SCAN+U+rVV10 can choose the wrong magnetic order, or give one to a crystal that really has none."], "caution": "Some of these results are doubtful; see the notes after them.", "structure": {"cell": {"a": 10.806, "b": 8.198, "c": 14.219}, "sites": [["Cs", "4c", 0.0242, 0.25, 0.1634], ["Cs", "4c", 0.3681, 0.25, 0.8989], ["Co", "4c", 0.2644, 0.25, 0.5774], ["I", "4c", 0.1859, 0.25, 0.4043], ["I", "4c", 0.5038, 0.25, 0.6051], ["I", "8d", 0.1702, 0.5079, 0.6541]], "relaxed_in": "r²SCAN+U+rVV10 (U = 2.3 eV on Co)", "starting_structure": "a calculated one from the Materials Project"}, "values": {"static_permittivity": 7.68, "electronic_permittivity": 3.31, "ionic_permittivity": 4.36, "refractive_index": 1.82, "principal_refractive_indices": [1.807, 1.818, 1.835], "birefringence": 0.028, "reflectance_below_the_gap": 0.085, "electronic_polarisability_Å3_per_formula_unit": 32.7, "static_permittivity_tensor": [[5.7, 0, 0], [0, 8.48, 0], [0, 0, 8.85]], "electronic_permittivity_tensor": [[3.31, 0, 0], [0, 3.37, 0], [0, 0, 3.27]], "born_charges_e": [{"site": "Cs1", "mean": 1.33, "tensor": [[1.33, 0, 0.05], [0, 1.3, 0], [0.04, 0, 1.36]]}, {"site": "Cs2", "mean": 1.32, "tensor": [[1.44, 0, 0.01], [0, 1.28, 0], [0.01, 0, 1.26]]}, {"site": "Co", "mean": 1.59, "tensor": [[1.64, 0, 0.09], [0, 1.64, 0], [0.13, 0, 1.49]]}, {"site": "I1", "mean": -1.07, "tensor": [[-0.86, 0, -0.26], [0, -0.79, 0], [-0.27, 0, -1.55]]}, {"site": "I2", "mean": -1.06, "tensor": [[-1.64, 0, -0.04], [0, -0.73, 0], [-0.07, 0, -0.8]]}, {"site": "I3", "mean": -1.06, "tensor": [[-0.95, 0.19, 0.17], [0.28, -1.35, -0.36], [0.11, -0.3, -0.88]]}], "infrared_active_frequencies_cm-1": [15, 16, 21, 25, 32, 34, 38, 40, 43, 44, 49, 52, 54, 57, 59, 62, 63, 66, 67, 69, 71, 74, 81, 82, 130, 131, 203, 203, 210, 210, 213], "permittivity_that_each_adds": [0.54, 0.57, 0.15, 0.8, 0.0, 0.34, 0.34, 0.11, 0.22, 0.06, 0.02, 0.1, 0.14, 0.18, 0.0, 0.12, 0.06, 0.06, 0.12, 0.0, 0.04, 0.04, 0.0, 0.12, 0.0, 0.0, 0.08, 0.05, 0.02, 0.09, 0.01], "other_optical_frequencies_cm-1": [9, 12, 13, 18, 19, 22, 24, 26, 26, 29, 29, 30, 32, 32, 33, 36, 37, 39, 40, 40, 42, 42, 44, 46, 46, 53, 56, 56, 58, 61, 61, 65, 67, 67, 69, 70, 71, 72, 74, 78, 80, 131, 132, 199, 203, 208, 209, 209, 210, 210], "highest_polar_longitudinal_frequency_cm-1": 219}, "ground_state": {"method": "r²SCAN+U+rVV10", "program": "dft", "energy_above_hull_meV_per_atom": 0, "magnetic_order": "antiferromagnetic"}, "notes_on_the_results": {"notes": ["Of the 4.36 that the ions add to the mean permittivity, 0.80 comes from the vibration at 25 cm⁻¹ (kinetic energy 78% Cs and 21% I), 0.57 from that at 16 cm⁻¹ (59% I and 35% Cs) and 0.54 from that at 15 cm⁻¹ (92% I). The polar vibrations' mean frequency, weighted by what each adds and taken over inverse squares, is 24 cm⁻¹.", "The lowest optical vibration's kinetic energy is 96% I, and the highest one's 74% Co and 25% I.", "The lowest frequency is too near zero to tell whether the crystal would distort, since for such a vibration a real one under 20 cm⁻¹ can't be told from an imaginary one.", "The structure's symmetry forbids piezoelectricity.", "For comparison, the crystal was relaxed again and calculated wholly in PBEsol, with a U of 3.32 eV on Co, without dispersion forces. Its volume there is 1.5% smaller. Its gap on the k-mesh is then 2.04 eV. That gives a mean electronic permittivity of 3.78 and a static one of 10.1, with the lowest vibration at 9 cm⁻¹. That relaxation, and any run in PBEsol with phonons or Berry phases, count in this record's times, but not in its values.", "The remaining notes are on the crystal's structure and ground state.", "The ground state's band edges weren't searched for again with spin–orbit coupling, so its gap with that may be too wide."]}, "run_times": {"this_property": ["r²SCAN+U+rVV10 finite-difference Γ-point phonons with their ground state (56 atoms, 8 k-points, spin-polarised): 1.9 h on 16 vCPUs (Intel Xeon).", "r²SCAN+U+rVV10 single point with Berry-phase polarisation, 43 runs (56 atoms, 12 k-points, spin-polarised): 80 s to 8.7 min each on 16 vCPUs (Intel Xeon), summing to 4.1 h.", "HSE06 single point (56 atoms, 2 k-points, spin-polarised): 4.0 h on 32 vCPUs (Intel Xeon).", "HSE06 DFPT permittivity and Born charges with their ground state (56 atoms, 2 k-points, further k-points of its own for the field's response, spin-polarised): 78 min on 32 vCPUs (Intel Xeon).", "PBEsol+U single point, 4 runs (56 atoms, spin-polarised): from 26 s to 66 s (both of those: 6 k-points) on 16 vCPUs (Intel Xeon), summing to 3.0 min.", "PBEsol+U search for the lowest filling of the orbitals, 2 runs (56 atoms, 2 k-points, spin-polarised, light settings): 4.8 to 5.7 min each on 16 vCPUs (Intel Xeon).", "PBEsol+U relaxation, 3 runs (56 atoms, spin-polarised): from 2.2 min (24 k-points, 2 steps) to 4.2 min (6 k-points, 5 steps) on 16 vCPUs (Intel Xeon), summing to 9.0 min.", "PBEsol+U single point with band energies, 3 runs (56 atoms, 24 k-points, spin-polarised): from 4.0 min (bands at 10 k-points) to 4.7 min (bands at 21 k-points) on 16 vCPUs (Intel Xeon), summing to 13 min.", "PBEsol+U DFPT Γ-point phonons, permittivity and Born charges with their ground state (56 atoms, 8 k-points, further k-points of its own for the field's response, spin-polarised): 4.4 h on 16 vCPUs (Intel Xeon).", "Together these used 346 vCPU-hours."]}}